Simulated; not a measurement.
{"material": "YNi₅ on ZnO(000-1)", "family": "contacts to zinc oxide and gallium oxide", "design": {"semiconductor": "ZnO", "face": "(000-1)", "contact": "YNi5"}, "name": "YNi₅ on ZnO(000-1)", "semiconductor": "ZnO", "semiconductor_face": "(000-1)", "contact": "YNi5", "contact_structure": "relaxed from COD 1537724", "contact_space_group": "P6/mmm", "spin": "collinear, started from parallel moments", "terminating_element": null, "segregated_element": null, "method": "Periodic cells of alternating semiconductor and contact, each with two interfaces and its own orientation of the contact, which takes the strain. The learned potential PET-MAD chose each cell's endings and arrangement. Our DFT code then relaxed all but the semiconductor's middle in r²SCAN (PAW, 480 eV). A barrier joins r²SCAN's Fermi level to the bulk's HSE06 band edges through the electrostatic potential in that middle, with spin–orbit coupling in the valence edge. It is the named face's, and the interface energy is the mean of that face's and the opposite one's. The interface energy is against the bulk semiconductor and the strained contact, whose strain energy is r²SCAN's, at the chemical potentials given, which are in the middle of any range that is left free, and against the pure element for any added atoms. What any stress in that crystal adds to their difference is taken out. The comparison with measurements doesn't test that strain energy. The interface energy with no reservoir has each cell at the potentials that favour it least, of those that the two crystals allow. A relaxation has settled once its forces are under 0.12 eV/Å and the next step promises under 0.03 eV, or once they are under 0.35 eV/Å and two steps have gained under 0.03 eV.", "check_against_measurements": {"summary": "This method failed its comparison with measurements on such contacts. Against published electron barriers of 28 contacts on ZnO and β-Ga₂O₃, it was 0.57 eV off (root mean square), and 0.28 eV too low on average. The difference between two contacts was 0.75 eV off, which is worse than the 0.25 eV of predicting none, as it makes barriers vary with the metal far more than measured ones do. Compounds and interface energies are unchecked. That comparison came before the search was made to favour stoichiometric faces, and a rerun of most of its cases was still worse than predicting none. The calculated gaps of ZnO and β-Ga₂O₃ are only 2.50 and 4.19 eV, against a measured 3.35 (as quoted in Allen's thesis, University of Canterbury, 2008) and 4.88 (as quoted by Mock et al., Physical Review B 96, 245205, 2017), so hole barriers are probably too low. So these values are this method's, and aren't known to be a real contact's.", "properties": {}}, "notes": ["on this polar face the barrier is rough, as the potential's slope in the semiconductor's middle is followed in a straight line to the face", "every interface is clean and at 0 K; the search lets the outer 3 to 4 Å of each crystal mix, which for a reactive metal can take up most or all of the contact, as that may be only 11 Å thick", "the search is short and can miss the lowest arrangement, and the barriers have no image lowering or band bending", "the k-mesh is shifted to leave out the zone's centre, so states at a band's very edge aren't sampled; a negative barrier means that the Fermi level lies in the band, and its size is rough", "VASP supplied the band edges' small steps from the k-mesh to the true extrema, and the spin–orbit shift", "in choosing the cells, any more or less O than a stoichiometric face has was priced at whichever end of the semiconductor's range of chemical potentials favours it least", "the search could add or remove outer atoms, so the element that meets the contact needn't be the one that usually ends this face"], "caution": "Some of these results are doubtful; see the notes after them.", "electron_barrier_eV": null, "hole_barrier_eV": null, "hse06_band_gap_eV": 2.5, "interface_energy_J_per_m2": 0.08, "interface_energy_with_no_reservoir_J_per_m2": 0.75, "values_are": "means over the cells", "cells_without_a_result": 0, "barrier_standard_error_eV": null, "barrier_standard_error_is": null, "chemical_potentials_against_the_elements_eV": {"Zn": -1.64, "O": -1.64, "Y": -0.9, "Ni": -0.18}, "cells": [{"contact_face": "(0001)", "contact_strains_percent": [2.1, 2.1], "area_angstrom2": 63.6, "formula": "Ni45O63Y15Zn63", "electron_barrier_eV": null, "hole_barrier_eV": null, "interface_energy_J_per_m2": 0.08, "rough_electron_barrier_at_the_opposite_face_eV": null, "depth_of_the_deepest_atom_whose_bonding_differs_from_the_bulks_angstrom": 5.3, "k_mesh": [4, 4, 1], "largest_force_eV_per_angstrom": 0.047, "relaxation_settled": true, "thickest_mixed_layer_angstrom": 1.8, "contact_atoms": 60, "contact_atoms_over_3.6_angstrom_from_the_semiconductors": 45, "structure_from_the_learned_potential": {"lattice_angstrom": [[6.478, 5.61, 0.0], [-8.097, 2.805, 0.0], [-1.057, -0.243, 37.746]], "species": ["Ni", "Ni", "Ni", "Ni", "Ni", "Ni", "Ni", "Ni", "Ni", "Y", "Y", "Ni", "Ni", "Ni", "Ni", "Ni", "Y", "Zn", "O", "Zn", "Zn", "O", "Zn", "Zn", "O", "O", "O", "Y", "O", "Y", "O", "Zn", "O", "Zn", "Zn", "Zn", "Zn", "O", "O", "O", "O", "O", "O", "Zn", "Zn", "Zn", "Zn", "Zn", "Zn", "Zn", "Zn", "Zn", "Zn", "Zn", "O", "O", "O", "O", "O", "O", "O", "Zn", "Zn", "Zn", "Zn", "Zn", "Zn", "Zn", "O", "O", "O", "O", "O", "O", "O", "Zn", "Zn", "Zn", "Zn", "Zn", "Zn", "Zn", "O", "O", "O", "O", "O", "O", "O", "Zn", "Zn", "Zn", "Zn", "Zn", "Zn", "Zn", "O", "O", "O", "O", "O", "O", "O", "Zn", "Zn", "Zn", "Zn", "Zn", "Zn", "Zn", "O", "O", "O", "O", "O", "O", "O", "Zn", "Zn", "Zn", "Zn", "Zn", "Zn", "Zn", "O", "O", "O", "O", "O", "O", "O", "Zn", "Zn", "Zn", "Zn", "Zn", "Zn", "Zn", "O", "O", "O", "O", "O", "O", "O", "Y", "Ni", "Y", "Y", "Y", "Ni", "Ni", "Ni", "Ni", "Ni", "Ni", "Ni", "Ni", "Ni", "Y", "Y", "Y", "Ni", "Ni", "Ni", "Ni", "Ni", "Ni", "Ni", "Ni", "Ni", "Ni", "Ni", "Ni", "Ni", "Ni", "Ni", "Y", "Y", "Y", "Ni", "Ni", "Ni", "Ni", "Ni", "Ni"], "cartesian_positions_angstrom": [[2.925, 6.321, -15.535], [-1.116, 1.176, -15.521], [-0.298, 3.492, -15.473], [-5.167, 2.533, -15.514], [0.544, 5.817, -15.441], [4.574, 4.462, -15.486], [1.296, 1.608, -15.472], [-1.903, 5.378, -15.529], [-4.368, 4.895, -15.512], [-1.248, 7.492, -13.701], [2.336, 3.908, -13.867], [4.183, 6.261, -13.565], [-0.321, 4.858, -13.471], [-5.599, 3.717, -13.56], [-0.133, 2.022, -13.506], [1.662, 6.805, -13.456], [-2.8, 3.399, -13.784], [-0.878, 0.609, -11.601], [-1.31, 7.488, -11.457], [1.243, 5.034, -11.475], [3.059, 6.849, -11.446], [2.668, 3.674, -11.723], [-5.767, 2.437, -11.436], [1.314, 2.083, -11.649], [-2.187, 4.654, -11.976], [1.213, 6.571, -10.121], [-1.959, 1.334, -10.058], [-4.076, 5.055, -10.761], [-5.92, 3.995, -10.093], [-1.116, 5.843, -10.01], [0.098, 3.959, -10.046], [-0.892, 3.198, -11.554], [-3.273, 6.632, -9.385], [4.866, 5.649, -8.662], [1.659, 6.61, -8.218], [-6.462, 3.684, -8.246], [0.255, 3.731, -8.06], [-0.134, 5.651, -7.631], [-4.839, 2.816, -7.446], [-2.679, 4.103, -9.33], [1.784, 2.745, -7.479], [6.52, 5.501, -7.578], [3.187, 5.567, -7.538], [-3.489, 4.222, -7.581], [-1.917, 6.386, -7.23], [3.494, 3.63, -7.71], [-1.772, 2.599, -8.569], [-4.864, 2.765, -5.464], [-3.34, 5.565, -5.443], [-1.564, 2.805, -5.881], [0.046, 5.569, -5.5], [-0.008, 0.113, -5.537], [1.611, 2.793, -5.477], [3.279, 5.671, -5.547], [-6.467, 3.734, -4.904], [3.21, 3.788, -4.889], [-3.185, 3.685, -4.936], [-1.623, 6.566, -4.985], [-1.609, 1.016, -4.948], [-0.024, 3.717, -4.946], [1.62, 6.51, -4.919], [-6.478, 3.74, -2.929], [3.239, 3.74, -2.929], [-3.239, 3.74, -2.929], [-1.619, 6.545, -2.929], [-1.619, 0.935, -2.929], [0.0, 3.74, -2.929], [1.619, 6.545, -2.929], [-4.858, 2.805, -2.296], [-3.239, 5.61, -2.296], [-1.619, 2.805, -2.296], [0.0, 5.61, -2.296], [0.0, 0.0, -2.296], [1.619, 2.805, -2.296], [3.239, 5.61, -2.296], [-4.858, 2.805, -0.316], [-3.239, 5.61, -0.316], [-1.619, 2.805, -0.316], [0.0, 5.61, -0.316], [0.0, 0.0, -0.316], [1.619, 2.805, -0.316], [3.239, 5.61, -0.316], [-6.478, 3.74, 0.316], [3.239, 3.74, 0.316], [-3.239, 3.74, 0.316], [-1.619, 6.545, 0.316], [-1.619, 0.935, 0.316], [0.0, 3.74, 0.316], [1.619, 6.545, 0.316], [-6.478, 3.74, 2.296], [3.239, 3.74, 2.296], [-3.239, 3.74, 2.296], [-1.619, 6.545, 2.296], [-1.619, 0.935, 2.296], [0.0, 3.74, 2.296], [1.619, 6.545, 2.296], [-4.858, 2.805, 2.929], [-3.239, 5.61, 2.929], [-1.619, 2.805, 2.929], [0.0, 5.61, 2.929], [0.0, 0.0, 2.929], [1.619, 2.805, 2.929], [3.239, 5.61, 2.929], [-4.848, 2.802, 4.889], [-3.243, 5.601, 4.883], [-1.615, 2.8, 4.883], [-0.004, 5.611, 4.884], [-0.006, -0.014, 4.889], [1.612, 2.81, 4.889], [3.238, 5.606, 4.882], [-6.479, 3.737, 5.519], [3.241, 3.739, 5.556], [-3.227, 3.738, 5.568], [-1.626, 6.53, 5.568], [-1.624, 0.933, 5.557], [-0.009, 3.748, 5.568], [1.618, 6.538, 5.556], [-6.48, 3.732, 7.457], [3.237, 3.75, 7.496], [1.632, 6.528, 7.496], [-1.636, 0.917, 7.498], [-0.028, 3.766, 7.51], [-3.198, 3.736, 7.51], [-1.64, 6.498, 7.51], [1.598, 2.807, 8.112], [-4.843, 2.81, 8.113], [-1.619, 8.386, 8.116], [3.236, 5.602, 8.225], [-1.6, 2.778, 8.243], [0.003, 5.631, 8.242], [-3.269, 5.594, 8.243], [1.528, 2.794, 10.025], [-4.81, 2.872, 10.026], [-1.572, 8.319, 10.03], [-1.536, 2.585, 10.168], [-3.457, 5.626, 10.17], [0.137, 5.769, 10.168], [3.238, 5.597, 10.184], [-6.476, 3.728, 10.633], [-1.546, 0.754, 10.915], [1.726, 6.681, 10.914], [3.059, 3.746, 10.917], [-1.742, 6.494, 10.975], [0.032, 3.85, 10.971], [-3.145, 3.638, 10.975], [-1.616, 4.659, 12.303], [-6.488, 3.723, 12.521], [-4.074, 2.216, 12.842], [5.57, 5.197, 12.842], [1.73, 3.754, 12.84], [-6.306, 2.307, 14.477], [-5.357, 4.59, 14.483], [0.286, 1.465, 14.478], [-1.402, 3.232, 14.547], [-0.52, 5.575, 14.552], [-2.989, 5.169, 14.538], [1.853, 5.952, 14.623], [3.599, 4.224, 14.64], [-2.254, 0.989, 14.631], [1.061, 3.724, 16.499], [-3.79, 2.79, 16.506], [-2.171, 7.458, 16.508], [-1.042, 1.842, 16.461], [0.516, 6.582, 16.458], [-4.36, 5.545, 16.466], [-6.491, 3.723, 16.435], [3.22, 5.602, 16.517], [-1.649, 4.658, 16.44], [-5.412, 4.647, 18.401], [-2.165, 0.928, 18.407], [-0.562, 5.592, 18.37], [0.264, 1.386, 18.391], [1.861, 6.065, 18.404], [-2.982, 5.117, 18.403], [-1.361, 3.261, 18.384], [-6.23, 2.327, 18.394], [3.501, 4.178, 18.396], [1.075, 3.719, 20.256], [-3.793, 2.788, 20.275], [-2.179, 7.464, 20.294], [-1.075, 1.875, 20.323], [0.477, 6.507, 20.312], [-4.339, 5.604, 20.338], [-6.512, 3.713, 20.327], [3.223, 5.585, 20.311], [-1.583, 4.662, 20.33]]}, "structure_relaxed_in_r2scan": {"lattice_angstrom": [[6.478, 5.61, 0.0], [-8.097, 2.805, 0.0], [-1.134, -0.269, 37.853]], "species": ["Ni", "Ni", "Ni", "Ni", "Ni", "Ni", "Ni", "Ni", "Ni", "Y", "Y", "Ni", "Ni", "Ni", "Ni", "Ni", "Y", "Zn", "O", "Zn", "Zn", "O", "Zn", "Zn", "O", "O", "O", "Y", "O", "Y", "O", "Zn", "O", "Zn", "Zn", "Zn", "Zn", "O", "O", "O", "O", "O", "O", "Zn", "Zn", "Zn", "Zn", "Zn", "Zn", "Zn", "Zn", "Zn", "Zn", "Zn", "O", "O", "O", "O", "O", "O", "O", "Zn", "Zn", "Zn", "Zn", "Zn", "Zn", "Zn", "O", "O", "O", "O", "O", "O", "O", "Zn", "Zn", "Zn", "Zn", "Zn", "Zn", "Zn", "O", "O", "O", "O", "O", "O", "O", "Zn", "Zn", "Zn", "Zn", "Zn", "Zn", "Zn", "O", "O", "O", "O", "O", "O", "O", "Zn", "Zn", "Zn", "Zn", "Zn", "Zn", "Zn", "O", "O", "O", "O", "O", "O", "O", "Zn", "Zn", "Zn", "Zn", "Zn", "Zn", "Zn", "O", "O", "O", "O", "O", "O", "O", "Zn", "Zn", "Zn", "Zn", "Zn", "Zn", "Zn", "O", "O", "O", "O", "O", "O", "O", "Y", "Ni", "Y", "Y", "Y", "Ni", "Ni", "Ni", "Ni", "Ni", "Ni", "Ni", "Ni", "Ni", "Y", "Y", "Y", "Ni", "Ni", "Ni", "Ni", "Ni", "Ni", "Ni", "Ni", "Ni", "Ni", "Ni", "Ni", "Ni", "Ni", "Ni", "Y", "Y", "Y", "Ni", "Ni", "Ni", "Ni", "Ni", "Ni"], "cartesian_positions_angstrom": [[2.989, 6.336, -15.599], [-1.029, 1.188, -15.611], [-0.217, 3.516, -15.584], [-5.08, 2.571, -15.582], [0.622, 5.876, -15.566], [4.65, 4.477, -15.564], [1.38, 1.634, -15.54], [-1.815, 5.406, -15.612], [-4.292, 4.921, -15.59], [-1.196, 7.474, -13.746], [2.479, 3.895, -13.869], [4.266, 6.289, -13.679], [-0.046, 4.819, -13.622], [-5.584, 3.684, -13.606], [-0.079, 2.069, -13.613], [1.73, 6.862, -13.508], [-2.737, 3.505, -13.807], [-0.848, 0.684, -11.668], [-1.34, 7.485, -11.531], [1.323, 5.212, -11.636], [3.196, 6.965, -11.608], [2.631, 3.694, -11.669], [-5.742, 2.38, -11.438], [1.351, 2.02, -11.755], [-2.369, 4.577, -11.895], [1.002, 6.454, -10.072], [-1.989, 1.295, -10.101], [-4.161, 5.053, -10.68], [-5.988, 3.941, -10.106], [-1.187, 5.785, -10.14], [-0.164, 3.748, -9.87], [-0.689, 3.402, -11.741], [-3.21, 6.664, -9.273], [4.785, 5.732, -8.625], [1.634, 6.612, -8.247], [-6.493, 3.648, -8.255], [0.465, 3.893, -8.057], [-0.16, 5.675, -7.556], [-4.893, 2.775, -7.424], [-2.804, 4.14, -9.266], [1.819, 2.712, -7.471], [6.473, 5.528, -7.554], [3.096, 5.474, -7.535], [-3.353, 3.991, -7.458], [-1.991, 6.375, -7.382], [3.561, 3.541, -7.666], [-1.603, 2.714, -8.785], [-4.912, 2.744, -5.45], [-3.3, 5.565, -5.456], [-1.598, 2.775, -5.906], [-0.016, 5.572, -5.502], [-0.04, 0.092, -5.552], [1.601, 2.789, -5.465], [3.244, 5.663, -5.561], [-6.502, 3.732, -4.893], [3.211, 3.771, -4.887], [-3.235, 3.673, -4.904], [-1.638, 6.58, -4.932], [-1.645, 1.003, -4.945], [-0.052, 3.7, -4.954], [1.588, 6.488, -4.901], [-6.478, 3.74, -2.929], [3.239, 3.74, -2.929], [-3.239, 3.74, -2.929], [-1.619, 6.545, -2.929], [-1.619, 0.935, -2.929], [0.0, 3.74, -2.929], [1.619, 6.545, -2.929], [-4.858, 2.805, -2.296], [-3.239, 5.61, -2.296], [-1.619, 2.805, -2.296], [0.0, 5.61, -2.296], [0.0, 0.0, -2.296], [1.619, 2.805, -2.296], [3.239, 5.61, -2.296], [-4.858, 2.805, -0.316], [-3.239, 5.61, -0.316], [-1.619, 2.805, -0.316], [0.0, 5.61, -0.316], [0.0, 0.0, -0.316], [1.619, 2.805, -0.316], [3.239, 5.61, -0.316], [-6.478, 3.74, 0.316], [3.239, 3.74, 0.316], [-3.239, 3.74, 0.316], [-1.619, 6.545, 0.316], [-1.619, 0.935, 0.316], [0.0, 3.74, 0.316], [1.619, 6.545, 0.316], [-6.478, 3.74, 2.296], [3.239, 3.74, 2.296], [-3.239, 3.74, 2.296], [-1.619, 6.545, 2.296], [-1.619, 0.935, 2.296], [0.0, 3.74, 2.296], [1.619, 6.545, 2.296], [-4.858, 2.805, 2.929], [-3.239, 5.61, 2.929], [-1.619, 2.805, 2.929], [0.0, 5.61, 2.929], [0.0, 0.0, 2.929], [1.619, 2.805, 2.929], [3.239, 5.61, 2.929], [-4.846, 2.8, 4.899], [-3.243, 5.599, 4.893], [-1.615, 2.8, 4.893], [-0.005, 5.61, 4.893], [-0.009, -0.017, 4.899], [1.611, 2.812, 4.899], [3.237, 5.605, 4.893], [-6.479, 3.734, 5.506], [3.241, 3.736, 5.551], [-3.226, 3.736, 5.565], [-1.627, 6.526, 5.565], [-1.625, 0.932, 5.552], [-0.011, 3.747, 5.564], [1.617, 6.535, 5.552], [-6.479, 3.735, 7.451], [3.241, 3.753, 7.503], [1.631, 6.53, 7.505], [-1.636, 0.925, 7.505], [-0.034, 3.776, 7.519], [-3.19, 3.743, 7.52], [-1.639, 6.494, 7.52], [1.594, 2.81, 8.1], [-4.84, 2.817, 8.104], [-1.616, 8.386, 8.104], [3.238, 5.605, 8.222], [-1.598, 2.78, 8.257], [0.006, 5.636, 8.258], [-3.269, 5.597, 8.257], [1.515, 2.794, 10.009], [-4.815, 2.887, 10.016], [-1.568, 8.322, 10.016], [-1.543, 2.594, 10.188], [-3.459, 5.635, 10.188], [0.135, 5.774, 10.19], [3.234, 5.601, 10.191], [-6.481, 3.735, 10.65], [-1.536, 0.746, 10.894], [1.73, 6.706, 10.896], [3.033, 3.745, 10.893], [-1.744, 6.502, 10.98], [0.026, 3.856, 10.98], [-3.148, 3.646, 10.979], [-1.624, 4.669, 12.324], [-6.483, 3.728, 12.55], [-4.101, 2.232, 12.828], [5.602, 5.233, 12.825], [1.721, 3.722, 12.821], [-6.301, 2.298, 14.501], [-5.346, 4.594, 14.509], [0.291, 1.47, 14.509], [-1.393, 3.225, 14.566], [-0.514, 5.573, 14.583], [-2.987, 5.153, 14.581], [1.857, 5.952, 14.615], [3.605, 4.214, 14.618], [-2.248, 0.986, 14.624], [1.064, 3.719, 16.518], [-3.783, 2.789, 16.531], [-2.166, 7.452, 16.532], [-1.054, 1.835, 16.468], [0.538, 6.582, 16.46], [-4.368, 5.57, 16.478], [-6.482, 3.713, 16.436], [3.231, 5.582, 16.507], [-1.633, 4.64, 16.459], [-5.41, 4.646, 18.424], [-2.165, 0.92, 18.42], [-0.549, 5.597, 18.384], [0.272, 1.383, 18.399], [1.873, 6.058, 18.406], [-2.981, 5.12, 18.42], [-1.357, 3.251, 18.401], [-6.222, 2.329, 18.4], [3.504, 4.179, 18.42], [1.075, 3.718, 20.292], [-3.775, 2.793, 20.313], [-2.18, 7.458, 20.326], [-1.053, 1.85, 20.341], [0.514, 6.536, 20.323], [-4.344, 5.598, 20.375], [-6.52, 3.695, 20.357], [3.201, 5.595, 20.341], [-1.568, 4.667, 20.343]]}}], "notes_on_the_results": {"why_null": "Values of electron_barrier_eV, hole_barrier_eV, barrier_standard_error_eV, barrier_standard_error_is and rough_electron_barrier_at_the_opposite_face_eV that aren't known to be sound are left out.", "notes": ["in its cell the two crystals have mixed, so the interface isn't abrupt: the barrier there is that of the mixed layer found, and not of the contact's own crystal and face, and the interface energy includes the heat of that reaction, as far as this thin cell and short search let it go", "the search could add or remove atoms at the chemical potentials given, as if from a reservoir, and the interface energy includes what that gained; had the two crystals been their only source, with pure elements left over, the same cells would give 0.75 J/m², or less if those elements reacted in turn", "the learned potential has no spin; in r²SCAN the moments were started parallel, and some may have turned over; no other start was tried, though another order may lie lower, and the real crystal may be antiferromagnetic or nonmagnetic"]}, "run_times": ["structure search with the learned potential PET-MAD (186 atoms): 1,055 s on 16 vCPUs (AMD EPYC).", "r²SCAN relaxation in our DFT code (186 atoms): 717 s on 16 vCPUs (Intel Xeon).", "r²SCAN single point in our DFT code (186 atoms): 4,221 s on 60 vCPUs (AMD EPYC).", "r²SCAN relaxation of the bulk contact, strained and unstrained, in our DFT code (6 atoms): 137 s on 4 vCPUs (Intel Xeon)."]}